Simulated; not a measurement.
{"formula": "RhPtGa2", "space_group": "P4/mmm", "property": "electric field gradients and quadrupole couplings", "method": {"name": "r²SCAN", "program": "our DFT code", "known_error": "These runs use's own PAW data, which differ from the ground state's."}, "notes": ["The gradients are for atoms at rest. Vzz is the tensor's principal value of largest size. A coupling is the size of eQVzz/h, for the isotope's tabulated quadrupole moment Q (Stone, IAEA, INDC(NDS)-0833, 2021).", "Spin–orbit coupling is left out, which can move the gradients at and beside Pt. In our tests it moved some heavy elements' by next to nothing, and Bi's in Bi₂Se₃ by over half.", "We haven't compared a gradient at Pt with measurement, so the known error doesn't cover it."], "caution": "Some of these results are doubtful; see the notes after them.", "values": {"sites": {"Rh": {"Vzz_1e21_V_per_m2": 3.07, "asymmetry": 0.0}, "Pt": {"Vzz_1e21_V_per_m2": 15.8, "asymmetry": 0.0, "Vzz_axis": "along c"}, "Ga": {"Vzz_1e21_V_per_m2": -3.49, "asymmetry": 0.36, "isotope": "69Ga", "quadrupole_coupling_size_MHz": 14.4, "highest_NQR_line_MHz": 7.38}}}, "structure": {"cell": {"a": 4.049, "c": 3.459}, "sites": [["Rh", "1a", 0, 0, 0], ["Pt", "1c", 0.5, 0.5, 0], ["Ga", "2e", 0, 0.5, 0.5]], "relaxed_in": "r²SCAN", "starting_structure": "a calculated one from the Alexandria database"}, "ground_state": {"method": "r²SCAN", "program": "our DFT code", "energy_above_hull_meV_per_atom": 91, "magnetic_order": "none"}, "repeats": [{"of": "a calculation of field gradients", "report": ["Electric field gradients at Pt, by VASP in r²SCAN, for the crystal at rest. Vzz is the tensor's principal value of largest size, in 10²¹ V/m², and η its asymmetry. Every atom is held where it was in our DFT code's calculation of the field gradients.", "Pt: Vzz = +20.0 along c and η = 0.", "Vzz at other sites: Rh +3.29, Ga −3.12.", "Spin–orbit coupling is left out, which can move the gradients at and beside Pt.", "The number of sites follows from the structure, which the repeat holds, so it isn't checked.", "In our repeats of about 150 crystals, VASP's gradients of over 10²¹ V/m² at Os to Hg differed in size from those of our DFT code by a median 19%, and were the larger four times in five."]}], "notes_on_the_results": {"notes": ["By Löwdin's projections in our DFT code, Pt's d orbitals hold 9.00 electrons, and dxy + dx²−y² − (dxz + dyz)/2 − dz² is −0.04, with z along the axis of Vzz. These counts move charge from anions to cations, so they compare only between sites with like neighbours, and to about 0.03 electron. A positive imbalance makes Vzz more positive, but uneven p orbitals, which aren't counted, often outweigh it.", "The gradient at Pt is what is left of large parts that cancel.", "At Rh and Ga, a coarser mesh of k-points may change the gradient by up to a quarter, or by 0.04 × 10²¹ V/m² where it is small."]}, "run_times": {"this_property": ["Our DFT code, r²SCAN single point with electric field gradients (4 atoms, 17,248 k-points): 2.1 min on 4 vCPUs (Intel Xeon).", "Our DFT code, r²SCAN single point with electric field gradients on a coarser k-mesh as a check (4 atoms, 6,664 k-points): 20 s on 4 vCPUs (Intel Xeon).", "Our DFT code, r²SCAN single point (4 atoms, 3,718 k-points): 16 s on 4 vCPUs (AMD EPYC).", "Together these used 11 vCPU-minutes."]}}